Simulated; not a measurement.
{"material": "HfO2, as a (011) film at +3% biaxial strain", "wanted": "its permittivity, stiffness and piezoelectric constants", "series": ["HfO2, in a cell of 32 formula units, as a film at +3% strain: the film's plane changes", "Fluorite oxides, in a cell of 32 formula units, as a (011) film at +3% strain: the host changes", "HfO2, in a cell of 32 formula units, as a (011) film: the strain changes"], "method": "Plane-wave PAW DFT in our DFT code, at 0 K, in a neutral periodic cell of 32 formula units, Hf32O64, with a smooth cutoff centred at 570 eV (510 in HSE06). Structures were searched with the learned potential PET-MAD, and relaxed on the forces of r²SCAN+rVV10. The film is a bulk cell with no surfaces, whose plane is held at this strain from the same composition's stress-free polar phase (positive is tensile). It can stretch and shear out of that plane. The other phases are clamped to that plane, each in the lowest of the orientations that fit it best. One that wasn't found may last in an orientation that fits less well. Values in r²SCAN, PBEsol and LDA are each relaxed again in that functional, on its own lattice. Gaps are between the last filled and the first empty level on four k-points that include Γ, after a search for lower electronic states, and HSE06's are on the r²SCAN+rVV10 structures. Optical permittivities and Born charges are by perturbation theory, on k-points that our DFT code refines. The ions' harmonic response, the stiffness and the Berry phases are by finite differences on the k-point (¼, ¼, ¼).", "definitions": "Permittivities are relative and at fixed strain, stiffnesses are at fixed field, and piezoelectric constants are the proper ones. All are those of one domain, with no part from moving walls, hopping defects or a change of phase. Axes 1, 2 and 3 are x, y and z, which lie along or near each cell's a, b and c. In the polar phase a is the long axis, and c points along the polarisation as counted from the fluorite structure. The tetragonal phase has a cell like the fluorite's, and its fourfold axis is that of its largest shift, which is usually a. d33f is along the normal of the film, with the plane across it clamped. A mean is a third of the trace. Stiffnesses are the slopes of the stress in the strained state, and C13 is that of σ3. The effective polar frequency is that at which one vibration with all the Born charges' strength would give the ions' part of the permittivity. The shifts are means along axis 3, for a field or a strain along it, and linearity is tested only there. Coordinations are Hoppe's effective ones.", "known_errors": ["Mean errors of r²SCAN+rVV10 against measurements at room temperature, with marks that were set beforehand: monoclinic and polar fluorites' static permittivity, 17% on 4 values (mark 25%); bulk yttria-stabilised zirconia's static permittivity, 21% on 4 values (mark 20%) and 44% on 1 change with doping, which misses; doped tetragonal and cubic films' static permittivity, 41% on 6 values (mark 25%), which misses; yttria-stabilised zirconia's optical permittivity, 9% on 1 value (mark 10%).", "For HfO2 and its alloys alone, the sizes were off by these amounts: static permittivity −31 to +145% (8 values).", "For ZrO2 and its alloys alone, the sizes were off by these amounts: static permittivity −11 to +27% (6 values); optical permittivity +9% (1 value).", "Laboratories differ by up to about half on these permittivities. Stiffnesses, piezoelectric constants, strained films and uncompensated vacancies weren't checked against measurements.", "Against denser k-meshes, in one or two doped cells, the semilocal permittivities, stiffnesses and e33 moved by 0.2% at most, and the shears' e by under 2%, but the one k-point splits tetragonal HfO2's two equal principal values by up to 6%.", "In 16 polar cells VASP, along our DFT code's patterns of shifts, differed on average by 2.9% in the ions' part of ε33, 3.7% in e33 and 0.6% in C33.", "In 3 doped hafnias, the standard deviation between two or three quasi-random arrangements was 0 to 2% in the monoclinic phase's mean static permittivity, 1 to 5% in the polar one's, 18 to 39% in the tetragonal one's and 7 to 43% in e33.", "In 5 doped zirconias, the standard deviation between two or three quasi-random arrangements was 0 to 1% in the monoclinic phase's mean static permittivity, 1 to 10% in the polar one's, 2 to 7% in the tetragonal one's and 3 to 32% in e33."], "doubts": ["Some of these results are doubtful; see the notes after them."], "phases": {"polar orthorhombic (Pca2₁)": {"mean_static_permittivity": {"r²SCAN+rVV10": 25.0, "r²SCAN": 26.8, "PBEsol": 26.6, "LDA": 24.5}, "static_permittivity_normal_to_the_film": {"r²SCAN+rVV10": 24.3, "r²SCAN": 25.6, "PBEsol": 25.8, "LDA": 24.1}, "static_permittivity_11_22_33": {"r²SCAN+rVV10": [20.6, 26.9, 27.5], "r²SCAN": [20.7, 29.4, 30.3], "PBEsol": [22.1, 29.0, 28.6], "LDA": [21.4, 26.5, 25.6]}, "mean_optical_permittivity": {"r²SCAN+rVV10": 4.7, "r²SCAN": 4.67, "PBEsol": 5.11, "LDA": 5.14}, "e33_C_per_m2": {"r²SCAN+rVV10": -2.14, "r²SCAN": -2.65, "PBEsol": -2.04, "LDA": -1.81}, "e31_C_per_m2": {"r²SCAN+rVV10": -4.24, "r²SCAN": -5.72, "PBEsol": -4.1, "LDA": -2.98}, "e32_C_per_m2": {"r²SCAN+rVV10": -2.23, "r²SCAN": -2.63, "PBEsol": -2.17, "LDA": -1.88}, "e15_C_per_m2": {"r²SCAN+rVV10": -0.77, "r²SCAN": -0.96, "PBEsol": -0.76, "LDA": -0.56}, "e24_C_per_m2": {"r²SCAN+rVV10": 0.47, "r²SCAN": 0.32, "PBEsol": 0.52, "LDA": 0.62}, "d33f_pm_per_V": {"r²SCAN+rVV10": -3.25, "r²SCAN": -3.8, "PBEsol": -3.24, "LDA": -2.76}, "C11_C22_C33_GPa": {"r²SCAN+rVV10": [185, 362, 361], "r²SCAN": [71, 351, 343], "PBEsol": [185, 345, 346], "LDA": [279, 368, 368]}, "C23_C13_C12_GPa": {"r²SCAN+rVV10": [101, 28, 65], "r²SCAN": [89, -20, 27], "PBEsol": [99, 35, 67], "LDA": [112, 72, 102]}, "C44_C55_C66_GPa": {"r²SCAN+rVV10": [91, 59, 114], "r²SCAN": [88, 40, 104], "PBEsol": [84, 54, 108], "LDA": [90, 73, 122]}, "gap_eV": {"r²SCAN+rVV10": 4.97, "r²SCAN": 5.05, "PBEsol": 4.38, "LDA": 4.31, "HSE06": 6.14}, "lattice_constants_A": {"r²SCAN+rVV10": [5.388, 5.032, 5.077], "r²SCAN": [5.404, 5.046, 5.096], "PBEsol": [5.385, 5.03, 5.073], "LDA": [5.338, 4.986, 5.024]}, "what_explains_them_in_r²SCAN+rVV10": {"angles_deg": [92.9, 90.0, 90.0], "volume_per_cation_site_A3": 34.37, "density_g_per_cm3": 10.171, "by_element": {"Hf": {"coordination": 6.5, "bond_A": 2.141, "bader_charge_e": 2.74, "mean_born_charge_e": 5.2, "shift_against_O_pm_per_MV_per_cm": 0.95, "shift_against_O_pm_per_percent_of_strain": -1.41}, "O": {"coordination": 3.3, "bond_A": 2.142, "bader_charge_e": -1.37, "mean_born_charge_e": -2.6}}, "mean_stress_in_the_plane_GPa": 9.9, "anions'_mean_polar_shift_A": 0.25, "effective_polar_frequency_per_cm": 274, "ions'_part_of_the_permittivity_33": {"linear": 22.8, "between fields of ±1 MV/cm": 22.8}, "with_the_ions_clamped": {"e33_C_per_m2": 0.59, "C33_GPa": 425}, "ions'_part_of_e33_C_per_m2": {"linear": -2.73, "between strains of ±0.5%": -2.74}}}, "tetragonal (P4₂/nmc)": {"orientation": "It has its fourfold axis in the film's plane.", "mean_static_permittivity": {"r²SCAN+rVV10": 25.0, "r²SCAN": 25.9, "PBEsol": 26.3, "LDA": 24.6}, "static_permittivity_normal_to_the_film": {"r²SCAN+rVV10": 31.2, "r²SCAN": 33.1, "PBEsol": 33.1, "LDA": 29.7}, "static_permittivity's_principal_values": {"r²SCAN+rVV10": [18.3, 25.4, 31.2], "r²SCAN": [18.6, 25.8, 33.1], "PBEsol": [19.6, 26.1, 33.1], "LDA": [19.0, 24.9, 29.7]}, "mean_optical_permittivity": {"r²SCAN+rVV10": 4.67, "r²SCAN": 4.65, "PBEsol": 5.07, "LDA": 5.09}, "gap_eV": {"r²SCAN+rVV10": 4.66, "r²SCAN": 4.71, "PBEsol": 4.07, "LDA": 4.0, "HSE06": 5.82}, "lattice_constants_A": {"r²SCAN+rVV10": [5.388, 5.035, 5.035], "r²SCAN": [5.404, 5.048, 5.048], "PBEsol": [5.385, 5.031, 5.031], "LDA": [5.338, 4.987, 4.987]}, "share_of_Hf_and_Zr_with_eight_bonds_of_those_that_vacancies_allow": {"r²SCAN+rVV10": 0.0, "r²SCAN": 0.0, "PBEsol": 0.0, "LDA": 0.0}, "what_explains_them_in_r²SCAN+rVV10": {"angles_deg": [93.4, 90.0, 90.0], "volume_per_cation_site_A3": 34.08, "density_g_per_cm3": 10.256, "by_element": {"Hf": {"coordination": 6.0, "bond_A": 2.118, "bader_charge_e": 2.73, "mean_born_charge_e": 5.15, "shift_against_O_pm_per_MV_per_cm": 1.01}, "O": {"coordination": 3.1, "bond_A": 2.12, "bader_charge_e": -1.36, "mean_born_charge_e": -2.58}}, "mean_stress_in_the_plane_GPa": 5.6, "anions'_mean_tetragonal_shift_along_a_b_c_A": [0.36, 0.0, 0.0], "effective_polar_frequency_per_cm": 271, "ions'_part_of_the_permittivity_33": {"linear": 23.5, "between fields of ±1 MV/cm": 23.6}}}, "monoclinic (P2₁/c)": {"orientation": "It has its long axis (when stress-free) at about 45° to the film's normal, its twofold axis in the film's plane and the normal within its obtuse angle.", "mean_static_permittivity": {"r²SCAN+rVV10": 19.1, "r²SCAN": 19.5, "PBEsol": 20.0, "LDA": 19.1}, "static_permittivity_normal_to_the_film": {"r²SCAN+rVV10": 19.8, "r²SCAN": 20.1, "PBEsol": 20.6, "LDA": 19.7}, "static_permittivity's_principal_values": {"r²SCAN+rVV10": [16.2, 20.3, 20.7], "r²SCAN": [16.2, 20.7, 21.6], "PBEsol": [16.6, 21.5, 21.9], "LDA": [16.0, 20.5, 20.6]}, "mean_optical_permittivity": {"r²SCAN+rVV10": 4.76, "r²SCAN": 4.74, "PBEsol": 5.17, "LDA": 5.19}, "gap_eV": {"r²SCAN+rVV10": 4.67, "r²SCAN": 4.64, "PBEsol": 4.03, "LDA": 4.03, "HSE06": 5.79}, "lattice_constants_A": {"r²SCAN+rVV10": [5.388, 5.036, 4.894], "r²SCAN": [5.404, 5.057, 4.903], "PBEsol": [5.385, 5.039, 4.888], "LDA": [5.338, 4.99, 4.85]}, "what_explains_them_in_r²SCAN+rVV10": {"angles_deg": [95.1, 90.0, 90.0], "volume_per_cation_site_A3": 33.07, "density_g_per_cm3": 10.57, "by_element": {"Hf": {"coordination": 6.8, "bond_A": 2.13, "bader_charge_e": 2.72, "mean_born_charge_e": 5.16, "shift_against_O_pm_per_MV_per_cm": 0.53}, "O": {"coordination": 3.4, "bond_A": 2.127, "bader_charge_e": -1.36, "mean_born_charge_e": -2.58}}, "mean_stress_in_the_plane_GPa": -0.5, "effective_polar_frequency_per_cm": 332, "ions'_part_of_the_permittivity_33": {"linear": 14.8, "between fields of ±1 MV/cm": 14.8}}}}, "changes": {"from": "HfO2, as a (011) film at 0% biaxial strain", "the polar phase's static permittivity normal to the film": {"r²SCAN+rVV10": 2.2, "r²SCAN": 2.8, "PBEsol": 2.4, "LDA": 2.0, "methods_agree_on_the_sign": "yes"}, "the polar phase's e33, in C/m²": {"r²SCAN+rVV10": -0.74, "r²SCAN": -1.37, "PBEsol": -0.7, "LDA": -0.34, "methods_agree_on_the_sign": "yes"}, "the polar phase's d33 with its plane clamped, in pm/V": {"r²SCAN+rVV10": -1.8, "r²SCAN": -2.43, "PBEsol": -1.91, "LDA": -1.45, "methods_agree_on_the_sign": "yes"}, "the tetragonal phase's static permittivity normal to the film, with its fourfold axis in the film's plane": {"r²SCAN+rVV10": -137.0, "r²SCAN": -275.3, "PBEsol": -153.1, "LDA": -75.3, "methods_agree_on_the_sign": "yes"}}, "r²SCAN+rVV10_structure_of_the_polar_phase": {"cell_A": [[10.776, 0.0, 0.0], [0.0, 10.061, -0.24], [0.0, -0.277, 10.149]], "fractional_positions": {"Hf": "0.9817 0.9922 0.0007; 0.9817 0.9922 0.5007; 0.0156 0.7577 0.7495; 0.0156 0.7577 0.2495; 0.9817 0.4922 0.0007; 0.9817 0.4922 0.5007; 0.0156 0.2577 0.7495; 0.0156 0.2577 0.2495; 0.7683 0.9923 0.7507; 0.7683 0.9923 0.2507; 0.7343 0.7576 0.9995; 0.7343 0.7576 0.4995; 0.7683 0.4923 0.7507; 0.7683 0.4923 0.2507; 0.7343 0.2576 0.9995; 0.7343 0.2576 0.4995; 0.4817 0.9922 0.0007; 0.4817 0.9922 0.5007; 0.5156 0.7577 0.7495; 0.5156 0.7577 0.2495; 0.4817 0.4922 0.0007; 0.4817 0.4922 0.5007; 0.5156 0.2577 0.7495; 0.5156 0.2577 0.2495; 0.2683 0.9923 0.7507; 0.2683 0.9923 0.2507; 0.2343 0.7576 0.9995; 0.2343 0.7576 0.4995; 0.2683 0.4923 0.7507; 0.2683 0.4923 0.2507; 0.2343 0.2576 0.9995; 0.2343 0.2576 0.4995", "O": "0.8597 0.8595 0.8757; 0.8903 0.8595 0.6257; 0.8597 0.8595 0.3757; 0.8903 0.8595 0.1257; 0.9327 0.5948 0.8255; 0.8174 0.5948 0.5754; 0.9327 0.5948 0.3255; 0.8174 0.5948 0.0754; 0.8597 0.3595 0.8757; 0.8903 0.3595 0.6257; 0.8597 0.3595 0.3757; 0.8903 0.3595 0.1257; 0.9327 0.0948 0.8255; 0.8174 0.0948 0.5754; 0.9327 0.0948 0.3255; 0.8174 0.0948 0.0754; 0.6107 0.8926 0.8784; 0.6393 0.8926 0.6284; 0.6107 0.8926 0.3784; 0.6393 0.8926 0.1284; 0.6804 0.6577 0.8223; 0.5695 0.6577 0.5724; 0.6804 0.6577 0.3223; 0.5695 0.6577 0.0724; 0.6107 0.3926 0.8784; 0.6393 0.3926 0.6284; 0.6107 0.3926 0.3784; 0.6393 0.3926 0.1284; 0.6804 0.1577 0.8223; 0.5695 0.1577 0.5724; 0.6804 0.1577 0.3223; 0.5695 0.1577 0.0724; 0.3597 0.8595 0.8757; 0.3903 0.8595 0.6257; 0.3597 0.8595 0.3757; 0.3903 0.8595 0.1257; 0.4327 0.5948 0.8255; 0.3174 0.5948 0.5754; 0.4327 0.5948 0.3255; 0.3174 0.5948 0.0754; 0.3597 0.3595 0.8757; 0.3903 0.3595 0.6257; 0.3597 0.3595 0.3757; 0.3903 0.3595 0.1257; 0.4327 0.0948 0.8255; 0.3174 0.0948 0.5754; 0.4327 0.0948 0.3255; 0.3174 0.0948 0.0754; 0.1107 0.8926 0.8784; 0.1393 0.8926 0.6284; 0.1107 0.8926 0.3784; 0.1393 0.8926 0.1284; 0.1804 0.6577 0.8223; 0.0695 0.6577 0.5724; 0.1804 0.6577 0.3223; 0.0695 0.6577 0.0724; 0.1107 0.3926 0.8784; 0.1393 0.3926 0.6284; 0.1107 0.3926 0.3784; 0.1393 0.3926 0.1284; 0.1804 0.1577 0.8223; 0.0695 0.1577 0.5724; 0.1804 0.1577 0.3223; 0.0695 0.1577 0.0724"}}, "notes_on_the_results": {"doubts": ["In every method the tetragonal cell has distorted with the cell's own period, and only 0% of the Hf and Zr that could have eight bonds keep them. That can halve its permittivity."]}, "run_times": ["one phase's search with PET-MAD, and its r²SCAN+rVV10 relaxations in our DFT code, 3 runs (96 atoms): 83 to 106 s each on 4 vCPUs (AMD EPYC).", "one phase's r²SCAN+rVV10 relaxations in our DFT code as a clamped film, with starts and steps from PET-MAD, 3 runs (96 atoms): 152 to 2,796 s each on 8 vCPUs (Intel Xeon).", "r²SCAN+rVV10 relaxations and responses to fields and strains, for 3 phases, in our DFT code (96 atoms): 3,371 s on 16 vCPUs (AMD EPYC).", "the phases relaxed again in r²SCAN, in our DFT code, with steps from PET-MAD (96 atoms): 1,192 s on 8 vCPUs (Intel Xeon).", "r²SCAN relaxations and responses to fields and strains, for 3 phases, in our DFT code (96 atoms): 3,299 s on 16 vCPUs (Intel Xeon).", "the phases relaxed again in PBEsol, in our DFT code, with steps from PET-MAD (96 atoms): 185 s on 8 vCPUs (AMD EPYC).", "PBEsol relaxations and responses to fields and strains, for 3 phases, in our DFT code (96 atoms): 4,816 s on 16 vCPUs (Intel Xeon).", "the phases relaxed again in LDA, in our DFT code, with steps from PET-MAD (96 atoms): 212 s on 8 vCPUs (AMD EPYC).", "LDA relaxations and responses to fields and strains, for 3 phases, in our DFT code (96 atoms): 3,803 s on 16 vCPUs (Intel Xeon).", "HSE06 single points in our DFT code, with a search for lower electronic states (96 atoms): 30 s on one H100."]}